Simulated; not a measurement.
{"material": "amorphous La₁O₁.₀₉N₀.₂₇ on monolayer WS₂", "family": "amorphous insulators on monolayer channels", "design": {"channel": "WS2", "host": "La", "guest": null, "share": 0.1, "nitrogen": 0.2}, "what": "one periodic stack of amorphous La₁O₁.₀₉N₀.₂₇ and monolayer WS₂, with two interfaces", "formula": "La42W12H8N12O49S24", "method": "A stack is periodic, with one perfect trigonal prismatic sheet of 12 formula units between the two faces of a film of the insulator. The film was melted and quenched alone by the learned potential PET-MAD, with every mass set to 25 u, and four hydrogens on each face, which extra anions balance (two H₂O in an oxide). Restraints kept it within 21 Å, the anions apart, and each hydrogen on an anion near its face. That potential, with D3's dispersion, laid the sheet on the film and set the stack's height. Then r²SCAN+rVV10 relaxed its atoms for up to about eight steps at Γ, and r²SCAN at one other k-point lined up the sheet and the film's middle by the potentials at their atoms. The insulator's edges are medians over 6 cells of the glass alone, which PET-MAD quenched and r²SCAN relaxed. They are from PBE0 with 1/ε∞ of exact exchange, in one snapshot of PET-MAD's zero-point and 300 K vibrations. The sheet is cut from the 2H crystal, as r²SCAN+rVV10 relaxes that. Its edges are the free sheet's in HSE06, each moved as spin–orbit coupling moves r²SCAN's. The code is our DFT code, but for the crystal, the spin–orbit shifts and the glass's ε∞, which are VASP's.", "check_against_measurements": {"summary": "This method failed its check, against 20 barriers for holes by photoemission on MoS₂ and WS₂ of one or more layers. A change of insulator was 1.31 eV off (root mean square), where 0.5 was allowed and predicting no change gives 1.28. The values were 1.0 eV off, and the worst, one each of TiO₂ and ZnO, 2.5 eV. Three changes of channel on silica were 0.95 eV off, against 0.57. Six conduction edges by internal photoemission were from 0.4 eV too low to 1.4 eV too high. These figures are from before hydrogen was tethered to the anions in the melt. The channel's gap, which the barrier for electrons subtracts, is unchecked, as are the density, the permittivity and the bonds.", "properties": {}}, "caveats": ["The barriers rest on the dipoles of the film's faces, which the potential and the assumed amount of hydrogen set, and the standard errors leave that out. The potential feels no long-range field, and nothing keeps a film unpolarised. So a stack's barriers are for the film's middle, between faces whose own can differ by 2 eV. An insulator that is grown on a sheet may meet it quite differently, and its screening of the sheet's gap isn't included.", "A stack has a gap if r²SCAN gives it over 0.3 eV at its one k-point. The others are averaged in, and the mean is unsound if they are the majority.", "By our own rule, a cell is partly crystallised if its cations' strongest Bragg peak is over half a perfect crystal's. Glassy ones have 0.15 to 0.4 of it, and some lie between.", "The hybrid's gaps of these glasses can miss those of real films by about 2 eV either way. Silica's is 9.9 eV against a measured 8.9 (Afanas'ev and Stesmans, 2000).", "The quick quench leaves defects in some films, such as molecules of water, or silicon with under four anions."], "this_stack": {"electron_barrier_ev": null, "hole_barrier_ev": null, "r2scan_gap_at_one_k_point_ev": 0.055}, "mean_of_all_stacks": {"electron_barrier_ev": null, "hole_barrier_ev": null, "percent_with_a_gap": 0.0}, "partly_crystallised": false, "strongest_bragg_peak_of_the_cations": 0.469, "closest_pair_across_without_hydrogen": {"atoms": "S–N", "angstrom": 2.73}, "hydrogens_on_no_anion": 0, "quench_ps": 15.6, "structure_from_learned_potential": {"lattice_angstrom": [[10.97, 0.0, 0.0], [-5.485, 9.5, 0.0], [0.0, 0.0, 25.241]], "sites_fractional": [["W", 0.1926, 0.6996, 0.0561], ["S", 0.8574, 0.3658, 0.9942], ["S", 0.8591, 0.3674, 0.1186], ["W", 0.3587, 0.0349, 0.0568], ["S", 0.0255, 0.7004, 0.9945], ["S", 0.0253, 0.6984, 0.1164], ["W", 0.1927, 0.2011, 0.0558], ["S", 0.8589, 0.8686, 0.993], ["S", 0.8572, 0.8688, 0.117], ["W", 0.3589, 0.5351, 0.0556], ["S", 0.0256, 0.2014, 0.9946], ["S", 0.026, 0.2009, 0.1172], ["W", 0.5234, 0.8657, 0.0567], ["S", 0.1913, 0.5338, 0.9934], ["S", 0.1919, 0.5335, 0.1185], ["W", 0.5262, 0.369, 0.0564], ["S", 0.1921, 0.0342, 0.9941], ["S", 0.1912, 0.0343, 0.1175], ["W", 0.6918, 0.702, 0.0553], ["S", 0.3586, 0.3668, 0.9941], ["S", 0.3596, 0.3695, 0.1174], ["W", 0.8578, 0.0339, 0.0556], ["S", 0.5249, 0.7018, 0.9933], ["S", 0.5257, 0.7006, 0.1183], ["W", 0.6913, 0.2009, 0.0569], ["S", 0.3584, 0.8675, 0.9948], ["S", 0.357, 0.8677, 0.119], ["W", 0.858, 0.5326, 0.0559], ["S", 0.5267, 0.2027, 0.9954], ["S", 0.5248, 0.2021, 0.1187], ["W", 0.0245, 0.8676, 0.0556], ["S", 0.6927, 0.5344, 0.9941], ["S", 0.694, 0.5372, 0.1177], ["W", 0.0256, 0.3682, 0.0561], ["S", 0.6888, 0.0328, 0.9953], ["S", 0.6907, 0.0334, 0.118], ["O", 0.228, 0.9997, 0.2886], ["La", 0.9929, 0.5681, 0.3626], ["N", 0.9402, 0.7487, 0.3378], ["La", 0.8148, 0.3703, 0.4693], ["O", 0.4436, 0.8567, 0.4489], ["O", 0.2683, 0.6012, 0.7448], ["N", 0.5106, 0.1583, 0.6545], ["O", 0.5973, 0.3892, 0.7601], ["O", 0.819, 0.8503, 0.4706], ["La", 0.6808, 0.2347, 0.7295], ["O", 0.1994, 0.8077, 0.6812], ["O", 0.6041, 0.0172, 0.7774], ["O", 0.1679, 0.8625, 0.4705], ["O", 0.4914, 0.4863, 0.6473], ["La", 0.3591, 0.5976, 0.6544], ["O", 0.3855, 0.0417, 0.8923], ["O", 0.3624, 0.8876, 0.5623], ["O", 0.7023, 0.8858, 0.573], ["La", 0.2663, 0.4482, 0.2621], ["O", 0.3782, 0.6936, 0.2716], ["La", 0.8115, 0.6401, 0.2567], ["O", 0.3021, 0.3392, 0.7779], ["La", 0.2301, 0.965, 0.6164], ["La", 0.836, 0.3072, 0.2634], ["La", 0.0169, 0.1233, 0.8678], ["O", 0.0991, 0.362, 0.8427], ["La", 0.3651, 0.8631, 0.7504], ["N", 0.3543, 0.3732, 0.3302], ["La", 0.0363, 0.5906, 0.7144], ["La", 0.4056, 0.0354, 0.4866], ["O", 0.8224, 0.1421, 0.8862], ["La", 0.5858, 0.0132, 0.8682], ["La", 0.783, 0.815, 0.3767], ["O", 0.8655, 0.5807, 0.4362], ["La", 0.7206, 0.903, 0.7429], ["O", 0.1128, 0.4459, 0.6624], ["O", 0.3408, 0.5651, 0.553], ["La", 0.5816, 0.9968, 0.6141], ["O", 0.6492, 0.3782, 0.2354], ["O", 0.3463, 0.1645, 0.5531], ["La", 0.9286, 0.3484, 0.6011], ["N", 0.0073, 0.8272, 0.219], ["La", 0.3925, 0.2775, 0.6995], ["N", 0.9504, 0.0667, 0.7805], ["La", 0.8259, 0.0579, 0.5028], ["N", 0.0116, 0.1909, 0.5602], ["O", 0.5916, 0.7104, 0.801], ["La", 0.4289, 0.2405, 0.8318], ["La", 0.0824, 0.9497, 0.7535], ["O", 0.1059, 0.75, 0.7875], ["O", 0.7563, 0.8145, 0.2778], ["La", 0.8889, 0.3682, 0.8586], ["O", 0.5113, 0.8221, 0.6834], ["O", 0.6178, 0.8989, 0.3492], ["O", 0.4176, 0.1341, 0.3792], ["La", 0.76, 0.6338, 0.6409], ["La", 0.0746, 0.2916, 0.7437], ["La", 0.2293, 0.6699, 0.5034], ["O", 0.8218, 0.4597, 0.6552], ["O", 0.5534, 0.6303, 0.419], ["O", 0.8565, 0.196, 0.4284], ["O", 0.3539, 0.0793, 0.7659], ["O", 0.243, 0.2278, 0.2278], ["O", 0.0692, 0.3759, 0.3115], ["La", 0.0998, 0.2851, 0.3892], ["O", 0.996, 0.5297, 0.5336], ["La", 0.725, 0.6039, 0.7986], ["O", 0.9836, 0.5619, 0.2636], ["N", 0.6898, 0.5669, 0.5463], ["La", 0.3484, 0.5611, 0.8238], ["O", 0.9118, 0.3815, 0.766], ["La", 0.9374, 0.0216, 0.629], ["O", 0.8075, 0.1273, 0.6711], ["La", 0.3918, 0.7047, 0.3751], ["O", 0.013, 0.046, 0.3614], ["O", 0.775, 0.3407, 0.3498], ["O", 0.3606, 0.7936, 0.8437], ["La", 0.1625, 0.8142, 0.8725], ["N", 0.8532, 0.1064, 0.236], ["O", 0.648, 0.2437, 0.8424], ["La", 0.1884, 0.7827, 0.2547], ["O", 0.1692, 0.5375, 0.4232], ["O", 0.5896, 0.1003, 0.284], ["La", 0.2481, 0.3106, 0.543], ["O", 0.1252, 0.9904, 0.8489], ["La", 0.5863, 0.6877, 0.5137], ["O", 0.895, 0.6075, 0.8723], ["O", 0.2678, 0.2998, 0.4541], ["O", 0.5756, 0.2775, 0.4699], ["O", 0.9743, 0.833, 0.5978], ["O", 0.2231, 0.7695, 0.3457], ["La", 0.4798, 0.386, 0.4114], ["N", 0.1552, 0.1108, 0.6729], ["La", 0.6226, 0.1065, 0.374], ["N", 0.5249, 0.4904, 0.8755], ["La", 0.9291, 0.7297, 0.5089], ["La", 0.5861, 0.3167, 0.5765], ["N", 0.7152, 0.1946, 0.5492], ["La", 0.1617, 0.9386, 0.3779], ["La", 0.0086, 0.0146, 0.2655], ["La", 0.6156, 0.9031, 0.2554], ["La", 0.4235, 0.211, 0.2867], ["N", 0.8356, 0.7614, 0.723], ["H", 0.2412, 0.2027, 0.1911], ["H", 0.628, 0.3592, 0.1982], ["H", 0.0097, 0.8441, 0.1796], ["H", 0.8729, 0.1173, 0.1963], ["H", 0.5141, 0.4368, 0.91], ["H", 0.8457, 0.5988, 0.905], ["H", 0.3872, 0.071, 0.9284], ["H", 0.5702, 0.5909, 0.8901]]}, "structure_after_r2scan": {"lattice_angstrom": [[10.97, 0.0, 0.0], [-5.485, 9.5, 0.0], [0.0, 0.0, 25.241]], "sites_fractional": [["W", 0.2066, 0.7052, 0.0574], ["S", 0.8748, 0.3737, 0.9953], ["S", 0.8756, 0.3738, 0.1197], ["W", 0.3767, 0.0406, 0.0572], ["S", 0.0432, 0.707, 0.9943], ["S", 0.0415, 0.7076, 0.1198], ["W", 0.2096, 0.2103, 0.0573], ["S", 0.8751, 0.875, 0.9937], ["S", 0.8755, 0.8757, 0.1194], ["W", 0.3744, 0.539, 0.0573], ["S", 0.0417, 0.208, 0.9953], ["S", 0.0406, 0.2068, 0.1186], ["W", 0.5432, 0.8753, 0.0581], ["S", 0.2093, 0.5412, 0.9946], ["S", 0.2087, 0.5401, 0.1202], ["W", 0.5416, 0.3759, 0.0575], ["S", 0.208, 0.041, 0.9957], ["S", 0.2084, 0.0399, 0.1177], ["W", 0.711, 0.7106, 0.057], ["S", 0.3751, 0.374, 0.9949], ["S", 0.3763, 0.3756, 0.12], ["W", 0.872, 0.0397, 0.0565], ["S", 0.5416, 0.708, 0.9954], ["S", 0.5425, 0.7069, 0.1198], ["W", 0.7086, 0.204, 0.0576], ["S", 0.3752, 0.8719, 0.9961], ["S", 0.3741, 0.8735, 0.1202], ["W", 0.8784, 0.5431, 0.0573], ["S", 0.5443, 0.2101, 0.996], ["S", 0.5421, 0.2072, 0.1193], ["W", 0.0391, 0.8705, 0.0569], ["S", 0.7103, 0.5423, 0.9957], ["S", 0.7113, 0.5442, 0.1191], ["W", 0.0432, 0.3756, 0.0571], ["S", 0.7053, 0.0382, 0.9947], ["S", 0.7088, 0.0395, 0.1207], ["O", 0.2247, 0.9914, 0.286], ["La", 0.9788, 0.5674, 0.3646], ["N", 0.9421, 0.75, 0.3312], ["La", 0.8048, 0.3664, 0.4671], ["O", 0.4381, 0.8532, 0.4465], ["O", 0.2713, 0.584, 0.7456], ["N", 0.5008, 0.159, 0.6538], ["O", 0.5841, 0.3918, 0.7583], ["O", 0.8059, 0.8425, 0.4704], ["La", 0.6671, 0.2333, 0.7305], ["O", 0.2126, 0.7781, 0.6719], ["O", 0.5958, 0.0113, 0.7763], ["O", 0.1541, 0.8507, 0.4698], ["O", 0.4603, 0.4849, 0.6446], ["La", 0.3343, 0.611, 0.6496], ["O", 0.3913, 0.0358, 0.8952], ["O", 0.3593, 0.8818, 0.5616], ["O", 0.6928, 0.8761, 0.5747], ["La", 0.264, 0.4392, 0.2633], ["O", 0.3694, 0.6933, 0.2693], ["La", 0.8147, 0.6378, 0.2516], ["O", 0.2766, 0.3109, 0.7834], ["La", 0.2256, 0.9595, 0.6167], ["La", 0.8301, 0.2981, 0.2665], ["La", 0.0269, 0.1444, 0.8647], ["O", 0.0946, 0.3793, 0.8418], ["La", 0.3573, 0.8532, 0.7493], ["N", 0.3627, 0.3748, 0.3277], ["La", 0.0055, 0.602, 0.7085], ["La", 0.3982, 0.0299, 0.4878], ["O", 0.8256, 0.1533, 0.89], ["La", 0.5908, 0.0147, 0.8655], ["La", 0.7742, 0.796, 0.3777], ["O", 0.8356, 0.5793, 0.4331], ["La", 0.7181, 0.9033, 0.7428], ["O", 0.0893, 0.4533, 0.6635], ["O", 0.3235, 0.5611, 0.5503], ["La", 0.5776, 0.9949, 0.6147], ["O", 0.6474, 0.3757, 0.2349], ["O", 0.3363, 0.1536, 0.5531], ["La", 0.9168, 0.346, 0.5999], ["N", 0.0056, 0.8214, 0.2104], ["La", 0.3821, 0.2859, 0.6984], ["N", 0.9449, 0.0756, 0.7815], ["La", 0.8159, 0.0518, 0.5033], ["N", 0.0057, 0.1911, 0.5592], ["O", 0.6, 0.7174, 0.805], ["La", 0.4135, 0.2279, 0.831], ["La", 0.0846, 0.9695, 0.755], ["O", 0.1052, 0.7646, 0.7837], ["O", 0.7495, 0.8022, 0.2753], ["La", 0.882, 0.376, 0.8577], ["O", 0.513, 0.8218, 0.6841], ["O", 0.6134, 0.8875, 0.3492], ["O", 0.4094, 0.126, 0.3773], ["La", 0.73, 0.6382, 0.6393], ["La", 0.0658, 0.3113, 0.7425], ["La", 0.2141, 0.6646, 0.5007], ["O", 0.7982, 0.4641, 0.6507], ["O", 0.5398, 0.6241, 0.4198], ["O", 0.8457, 0.1883, 0.4284], ["O", 0.3533, 0.0747, 0.763], ["O", 0.2315, 0.2166, 0.2275], ["O", 0.0606, 0.3536, 0.3093], ["La", 0.085, 0.2767, 0.3922], ["O", 0.9785, 0.5272, 0.5302], ["La", 0.7241, 0.6028, 0.7986], ["O", 0.9774, 0.5524, 0.2633], ["N", 0.6711, 0.5596, 0.5483], ["La", 0.3486, 0.5587, 0.824], ["O", 0.9011, 0.3985, 0.7646], ["La", 0.9358, 0.0238, 0.6288], ["O", 0.8038, 0.1331, 0.6708], ["La", 0.384, 0.6946, 0.3748], ["O", 0.0051, 0.037, 0.3626], ["O", 0.7685, 0.3347, 0.3512], ["O", 0.3519, 0.7843, 0.8439], ["La", 0.1643, 0.8197, 0.8694], ["N", 0.8437, 0.0939, 0.231], ["O", 0.6452, 0.2416, 0.8393], ["La", 0.1878, 0.7712, 0.2586], ["O", 0.1513, 0.5276, 0.4216], ["O", 0.5872, 0.0936, 0.285], ["La", 0.2452, 0.3089, 0.5443], ["O", 0.1429, 0.0128, 0.8505], ["La", 0.5696, 0.6855, 0.5125], ["O", 0.8988, 0.6162, 0.8746], ["O", 0.2617, 0.2966, 0.4535], ["O", 0.5671, 0.2683, 0.4678], ["O", 0.9676, 0.83, 0.5983], ["O", 0.2166, 0.7632, 0.348], ["La", 0.476, 0.382, 0.4118], ["N", 0.1506, 0.1052, 0.6712], ["La", 0.6142, 0.0928, 0.376], ["N", 0.5226, 0.4777, 0.8768], ["La", 0.9165, 0.7242, 0.5101], ["La", 0.5799, 0.3132, 0.5765], ["N", 0.7069, 0.1878, 0.5473], ["La", 0.162, 0.9386, 0.3783], ["La", 0.9992, 0.0023, 0.2694], ["La", 0.6108, 0.8956, 0.2563], ["La", 0.4226, 0.2044, 0.2866], ["N", 0.836, 0.7566, 0.7224], ["H", 0.2287, 0.1867, 0.1914], ["H", 0.6249, 0.3559, 0.1979], ["H", 0.0801, 0.9041, 0.1887], ["H", 0.9232, 0.1533, 0.2047], ["H", 0.541, 0.4277, 0.9074], ["H", 0.8496, 0.6114, 0.9071], ["H", 0.386, 0.0771, 0.9281], ["H", 0.5621, 0.5767, 0.8923]]}, "definitions": "The barrier for holes is the channel's valence edge less the insulator's, and that for electrons is the insulator's conduction edge less the channel's. By our own rule, the glass's valence edge passes over one filled level for every 20 anions, which in oxides usually puts it 0.2 to 0.7 eV under the highest, and with nitrogen can put it further. Its conduction edge passes over up to as many empty levels that are spread over fewer than ten atoms.", "notes_on_the_results": {"why_null": "Most of this design's stacks have no gap, so charge can cross their interfaces and pin the line-up. The mean barriers are left null, as are those of each stack with no gap."}, "run_times": ["r²SCAN and HSE06 on the channel in our DFT code, 2 runs (3 to 12 atoms): 22 to 28 s each on 16 vCPUs (AMD EPYC, Intel Xeon).", "melt, quench and vibrations of the glass with PET-MAD, 6 runs (92 atoms): 1,346 to 2,414 s each on 4 vCPUs (AMD EPYC).", "r²SCAN relaxation of the glass in our DFT code, 6 runs (92 atoms): 142 to 926 s each on 16 vCPUs (AMD EPYC, Intel Xeon).", "levels of the glass in our DFT code, once with HSE06 and twice with dielectric-dependent PBE0, 6 runs (92 atoms): 283 to 610 s each on 16 vCPUs (AMD EPYC, Intel Xeon).", "melt and quench of the film with PET-MAD, 16 runs (111 atoms): 1,214 to 1,826 s each on 4 vCPUs (AMD EPYC).", "relaxation of the sheet on the film with PET-MAD and D3, 16 runs (147 atoms): 269 to 504 s each on 4 vCPUs (AMD EPYC).", "r²SCAN+rVV10 relaxation of the stack in our DFT code, 16 runs (147 atoms): 82 to 388 s each on 16 vCPUs (AMD EPYC, Intel Xeon)."]}